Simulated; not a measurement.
{"formula": "Na2BiInCl6", "space_group": "R3", "property": "spin–orbit splittings at the band edges", "method": {"name": "r²SCAN with spin–orbit coupling", "program": "dft", "known_error": "In our tests on 11 semiconductors with no atom heavier than tellurium, r²SCAN's split-off energies were typically 5% under the measured ones (in Carrier and Wei, arXiv:cond-mat/0403409), while its gaps are usually too narrow, and its spin splittings have had only one test against measurement (Sakano et al., arXiv:1205.3005)."}, "notes": ["The bands, and so the gap, were made self-consistent with spin–orbit coupling, with no atom moved.", "Coordinates of k are in the reciprocal axes of the conventional cell.", "The remaining notes are on the crystal's structure and ground state.", "Without spin–orbit coupling, the gap in r²SCAN+rVV10 of a compound of Pb, Bi or Po can be far wider than the real one, as it is in PbTe and Bi₂Te₃.", "With spin–orbit coupling a gap in r²SCAN+rVV10 is usually too narrow, so it needn't be nearer the real one than the gap without."], "structure": {"cell": {"a": 7.153, "c": 19.02}, "sites": [["Na", "3a", 0, 0, 0], ["Na", "3a", 0, 0, 0.4824], ["Bi", "3a", 0, 0, 0.6805], ["In", "3a", 0, 0, 0.2023], ["Cl", "9b", 0.0144, 0.3459, 0.7509], ["Cl", "9b", 0.0212, 0.6025, 0.2548]], "relaxed_in": "r²SCAN+rVV10", "starting_structure": "a calculated one from the Alexandria database"}, "values": {"r²SCAN_gap_without_the_coupling_eV": 3.36, "r²SCAN_gap_with_the_coupling_eV": 2.21, "valence_top_at": "near k = (0, 0.03, 0.01)", "conduction_bottom_at": "near k = (0.14, −0.04, 0.03)", "valence_spin_splitting_meV": 6, "valence_spin_splitting_coefficient_α_eV_Å": 0.11, "conduction_spin_splitting_meV": 100, "conduction_spin_splitting_coefficient_α_eV_Å": 0.48}, "ground_state": {"method": "r²SCAN+rVV10", "program": "dft", "energy_above_hull_meV_per_atom": 75, "magnetic_order": "none"}, "notes_on_the_results": {"notes": ["Without the coupling, neither edge is a threefold level that lies clear of the other bands, so no split-off energy is given.", "Spins at the valence edge: the band's two branches lie 5.9 meV apart. The edge lies 0.029 Å⁻¹ from Γ, where time reversal makes them meet, and 1.4 meV higher than the band there. Near Γ they part by 2αk, with a linear coefficient α of 0.11 eV Å across [0 0 1] and next to nothing along it. The spins mix Rashba's pattern with a radial one. Their component along any one axis makes up at most 50% of their squared length, with each direction of k weighted by its splitting squared. Rashba's pattern makes up 83% of the spins' squared length, with the same weights.", "Spins at the conduction edge: the band's two branches lie 104 meV apart. The edge lies 0.126 Å⁻¹ from Γ, where time reversal makes them meet, and 31 meV lower than the band there. Near Γ they part by 2αk, with a linear coefficient α of 0.48 eV Å across [0 0 1] and 0.14 along it. The spins mix Rashba's pattern with a radial one. Their component along any one axis makes up at most 47% of their squared length, with each direction of k weighted by its splitting squared. Rashba's pattern makes up 23% of the spins' squared length, with the same weights."]}, "run_times": {"this_property": ["r²SCAN single point, 2 runs (10 atoms): 20 s (50 k-points) and 21 s (162 k-points) on 4 vCPUs (Intel Xeon).", "r²SCAN single point with band energies, 2 runs (10 atoms, 50 k-points): 20 s (bands at 25 k-points) and 23 s (bands at 41 k-points) on 4 vCPUs (Intel Xeon).", "r²SCAN+SOC single point with band energies (10 atoms, 50 k-points, with a search for the band edges over many further k-points): 45 s on 16 vCPUs (Intel Xeon).", "Together these used 18 vCPU-minutes."]}}